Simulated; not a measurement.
{"formula": "SrIn2NpF8", "space_group": "Pmmm", "property": "orbital make-up of the electronic states", "method": {"name": "r²SCAN+U (U = 1 eV on Np), with Löwdin's projections of the states", "program": "dft", "known_error": "We haven't tested it with a U on an f shell, and without a U another choice of orbitals often changes a share by 10 to 60% of itself, and typically moves a centre by 0.1 eV, or by 0.3 for an early metal's d and 0.7 for a metal's p."}, "notes": ["The DFT code projects the states on free atoms' orbitals, made orthogonal by Löwdin's method, and our own script averages over energy, so counts and shares are approximate.", "A shell's centre is the mean energy of the middle 80% of its filled states, over all its element's atoms, and its marks are the means around their 10% and 90% points. Its count includes its share of the bonds, so a formally empty shell has one too.", "What a shell has below the lowest energy that is counted, as in the 2s bands of N, O and F, is left out, so its count can be short.", "Energies are from the valence-band top, and states are counted down to −12 eV, or −17 for In 5s. A shell may have gaps between its marks, so its centre is a mean and needn't be a level. Weight in a distant band can pull a mark far out, and the centre too.", "The U lowers the filled states of the shell that it acts on and raises the empty ones, so these figures depend on its size.", "In reality the 5f states of Np are much changed by spin–orbit coupling and by correlation, which are left out, so their figures are only a rough guide.", "The shares of the highest filled and the lowest empty state are means over any states that are degenerate with them. Those within 0.3 eV can differ, since a flatter band nearby can outweigh that state.", "The rest of the states lies in shells that aren't named, such as most elements' outer s, or in no orbital, as between the atoms. Most metals' empty p shells aren't projected on, so their neighbours' counts and shares take in part of that weight.", "The empty d shell of Sr is projected on for the shares, and not for the counts.", "The d shells of Sr and Np are wide enough to take in part of the neighbours' states, so their weight in the filled states can be too high.", "These states are calculated without spin–orbit coupling, which would split In 5p.", "The remaining notes are on the crystal's structure and ground state.", "The ground state's moments on neptunium are the spins alone, without the orbital moments that spin–orbit coupling brings. The real moments on neptunium, and their order, may be quite different, or they may vanish.", "r²SCAN+U can choose the wrong magnetic order, or give one to a crystal that really has none."], "caution": "The crystal's structure or ground state is in some doubt; see the notes after the results.", "values": {"filled_shells": {"In 5s": {"electrons_per_atom": 1.8, "centre_eV": -1.72, "lower_mark_eV": -5.6, "upper_mark_eV": -0.4}, "In 5p": {"electrons_per_atom": 0.5, "centre_eV": -4.29, "lower_mark_eV": -5.9, "upper_mark_eV": -0.8}, "Np 6d": {"electrons_per_atom": 1.1, "centre_eV": -5.93, "lower_mark_eV": -6.4, "upper_mark_eV": -4.8}, "Np 5f": {"electrons_per_atom": 3.6, "centre_eV": -2.12, "lower_mark_eV": -5.2, "upper_mark_eV": -1.4}, "F 2p": {"electrons_per_atom": 5.6, "centre_eV": -4.61, "lower_mark_eV": -6.0, "upper_mark_eV": -3.6}}, "shares_within_0.3_eV_of_the_valence_band_top_percent": {"In 5s": 75, "F 2p": 18, "In 5p": 3, "Np 5f": 2, "Np 6d": 1, "the rest": 1}, "shares_within_0.3_eV_of_the_conduction_band_bottom_percent": {"Np 5f": 92, "F 2p": 6, "the rest": 1}, "shares_of_the_highest_filled_state_percent": {"In 5s": 75, "F 2p": 19, "Np 5f": 4, "In 5p": 1, "the rest": 1}, "shares_of_the_lowest_empty_state_percent": {"Np 5f": 92, "F 2p": 5, "the rest": 1}, "other_spins_edge_below_the_valence_band_top_eV": 0.1, "other_spins_edge_above_the_conduction_band_bottom_eV": 0.91, "top_and_bottom_have_opposite_spins": false}, "structure": {"cell": {"a": 3.987, "b": 6.6, "c": 8.068}, "sites": [["Sr", "1a", 0, 0, 0], ["In", "2t", 0.5, 0.5, 0.2321], ["Np", "1c", 0, 0, 0.5], ["F", "2o", 0.5, 0.228, 0], ["F", "2p", 0.5, 0.1852, 0.5], ["F", "4u", 0, 0.1967, 0.2758]], "relaxed_in": "r²SCAN+U (U = 1 eV on Np)", "starting_structure": "a calculated one from the Alexandria database"}, "ground_state": {"method": "r²SCAN+U", "program": "dft", "energy_above_hull_meV_per_atom": 144, "magnetic_order": "ferromagnetic", "kind_of_order_is_decided_in_this_method": false}, "notes_on_the_results": {"notes": ["The remaining notes are on the crystal's structure and ground state.", "The magnetic order is undecided, since the lowest states are too close to rank with confidence.", "The electrons with a U may settle in several states, and this is the lowest that a search found in this cell."]}, "run_times": {"this_property": ["r²SCAN+U single point with density of states, 2 runs (12 atoms, 84 k-points, 882-point k-mesh for the density of states, spin-polarised): 22 to 56 s each on 16 vCPUs.", "Of these, the runs added for the analysis of the shells (methods run: r²SCAN+U) used 5.9 vCPU-minutes.", "Of these, the runs added for the analysis of the band edges (methods run: r²SCAN+U) used 15 vCPU-minutes.", "A calculation may also rest on runs that weren't added for it."]}}